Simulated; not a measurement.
{"formula": "Ni14PtZn", "space_group": "Amm2", "property": "magnetic ground state among collinear orders", "method": {"name": "r²SCAN", "program": "dft", "known_error": "On metals of V to Ni other than oxides and halides in our tests, it told rightly whether a magnet has a net moment or is an antiferromagnet in 82 of 96, made strong magnets' net moments 14% too large on average, and gave moments to 13 of 22 that have no magnetic order. Its competing phases and elements may have used any of our builds. Put on one zero, their energies agreed within 0.13 meV per atom in nine of ten, but about one magnetic run in fifty ended in another state."}, "notes": ["The moments are spins alone, and a site's is that within a sphere whose radius is about 0.4 of its atom's shortest bond.", "A label such as Ni1 counts that element's sites, in the structure's order.", "The values with spin–orbit coupling rest on a further run, with no atom moved and the spins started along c. All the others leave it out.", "Moments that are too large can reverse the polarisation's sign, as they do in iron.", "In our tests r²SCAN made most magnetic metals' net moments too large, a few by over half. A weak moment can be several times too large, and even a large one may not be real."], "caution": "Some of these results are doubtful; see the notes after them.", "values": {"magnetic_order": "ferromagnetic", "kind_of_order_is_decided_in_this_method": true, "net_moment_μB_per_formula_unit": 9.83, "magnetisation_T": 0.65, "site_moments_μB": {"Ni1": 0.77, "Ni2": 0.79, "Ni3": 0.8, "Ni4": 0.8, "Ni5": 0.8, "Ni6": 0.61, "Ni7": 0.76, "Pt": 0.22, "Zn": -0.03}, "spin_polarisation_at_fermi_level_percent": -69, "with_spin_orbit": {"sizes_of_spin_moments_μB": {"Ni": {"from": 0.62, "to": 0.81}, "Pt": 0.23}, "net_spin_moment_μB_per_formula_unit": 10.01}, "without_it_on_the_same_k_points": {"sizes_of_spin_moments_μB": {"Ni": {"from": 0.63, "to": 0.82}, "Pt": 0.23}, "net_spin_moment_μB_per_formula_unit": 10.06}, "list_of_orders": [{"order": "parallel spins", "energy_meV_per_magnetic_atom": 0}, {"order": "spins opposed in half of the Ni4–Ni6 pairs at 2.52 Å", "energy_meV_per_magnetic_atom": 16.8}, {"order": "no moments", "energy_meV_per_magnetic_atom": 108}]}, "structure": {"cell": {"a": 8.169, "b": 4.993, "c": 8.668}, "sites": [["Ni", "2a", 0, 0, 0.0003], ["Ni", "2a", 0, 0, 0.5], ["Ni", "4c", 0.2447, 0, 0.1637], ["Ni", "4c", 0.2462, 0, 0.6655], ["Ni", "4d", 0, 0.2509, 0.749], ["Ni", "4e", 0.5, 0.2498, 0.0829], ["Ni", "8f", 0.2423, 0.2474, 0.9174], ["Pt", "2b", 0.5, 0, 0.3321], ["Zn", "2b", 0.5, 0, 0.8331]], "relaxed_in": "r²SCAN", "starting_structure": "a calculated one from the Alexandria database"}, "ground_state": {"method": "r²SCAN", "program": "dft", "energy_above_hull_meV_per_atom": 52}, "notes_on_the_results": {"notes": ["By their coarse meshes of k-points, the list's energies can be several meV off.", "The polarisation is averaged over about 0.1 eV, and is negative since it favours the minority spin.", "This is the lowest state found from 14 collinear starts. The list's distances and energies, per Ni, are from rougher runs with fewer k-points, on the structure relaxed from parallel spins. With the two compared states relaxed and with the full k-points, the best other state lies 16.7 meV per Ni higher."]}}